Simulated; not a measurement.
{"formula": "CsSCN", "space_group": "Pnma", "property": "sound speeds, the Debye temperature, and rough estimates of the thermal conductivity", "method": {"name": "Christoffel's equation for sound, starting from the crystal as relaxed in vdW-DF3-opt2", "program": "VASP 6.6.1", "run_in": "vdW-DF3-opt2", "by_quantity": ["Debye temperature, longitudinal speed of sound, transverse speed of sound: vdW-DF3-opt2, from the elastic constants"], "in_general": "The elastic constants, from strained cells in the ground state's own method, give the speeds and the Debye temperature. Cahill's model gives the conductivity of a glass, and Slack's formula a rough one for the crystal, with no scattering calculated and the anharmonicity guessed from Poisson's ratio. In our test on 51 measured crystals, with r²SCAN's elastic constants, Slack's was typically off by a factor of 2.6, either way. The ground state's own program gives the stresses. Our own scripts fit the elastic constants to them, and apply the published formulas."}, "caution": "Some of these results are doubtful; see the notes after them.", "values": {"longitudinal_sound_speed_of_a_polycrystal_in_km/s": 2.75, "shear_sound_speed_of_a_polycrystal_in_km/s": 1.35, "Debye_mean_of_the_sound_speeds_in_km/s": 1.46, "highest_sound_speed_in_any_direction_in_km/s": 3.28, "lowest_sound_speed_in_any_direction_in_km/s": 0.95, "acoustic_impedance_of_a_polycrystal_in_MRayl": 8.6, "Debye_temperature_from_the_elastic_constants_in_K": 148, "least_lattice_thermal_conductivity_at_300_K_by_Cahill's_model_in_W/(m_K)": 0.34, "lattice_thermal_conductivity_at_300_K_by_Slack's_formula_in_W/(m_K)": 0.2}, "structure": {"cell": {"a": 7.894, "b": 6.173, "c": 8.297}, "sites": [["Cs", "4c", 0.176, 0.25, 0.1087], ["C", "4c", 0.1688, 0.25, 0.5605], ["N", "4c", 0.2849, 0.25, 0.4694], ["S", "4c", 0.0132, 0.25, 0.6911]], "relaxed_in": "vdW-DF3-opt2", "starting_structure": "a calculated one from the Materials Project"}, "notes_on_the_results": {"notes": ["Sound, from the elastic constants by VASP's vdW-DF3-opt2: in a polycrystal 2.75 km/s lengthwise and 1.35 in shear, from a bulk modulus of 16.1 GPa, a shear modulus of 5.7 GPa and a density of 3.14 g/cm³. Its acoustic impedance is 8.6 MRayl.", "The three waves' speeds in km/s are 2.58, 1.75 and 1.12 along a; 3.03, 1.12 and 0.95 along b; 3.24, 1.75 and 0.95 along c. Over all directions they range from 0.95 to 3.28.", "Debye temperature: 148 K, from a mean speed of 1.46 km/s, which is over the single crystal's directions and weights the slowest waves most.", "Cahill's model gives 0.34 W/(m K) at 300 K for the conductivity that its lattice would have as a glass, which is roughly the least that it could have.", "Slack's formula gives 0.17 W/(m K) at 300 K, for 16 atoms in the primitive cell and a Grüneisen parameter of 2.07, which is only guessed from Poisson's ratio, 0.34. No scattering of phonons was calculated. That is under the value for a glass, so one of the two estimates has failed here."]}, "run_times": {"this_calculation": ["The learned potential PET-OMat, finite-difference Hessian to precondition DFT's relaxation, 7 runs (16 atoms): 10 to 15 s each on 4 vCPUs (Intel Xeon), summing to 76 s.", "VASP, vdW-DF3-opt2 relaxation in a fixed cell for the elastic constants, 7 runs (16 atoms, 48 k-points): from 2.2 min (2 steps) to 4.8 min (5 steps) on 32 vCPUs, summing to 25 min.", "Together these used 14 vCPU-hours."]}}